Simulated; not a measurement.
{"formula": "Ti2Pt2Cu2InAl", "space_group": "P-4m2", "property": "orbital make-up of the electronic states", "method": {"name": "r²SCAN, with Löwdin's projections of the states", "program": "our DFT code", "known_error": "In our tests on 61 crystals, our DFT code and VASP agreed within 0.05 eV on a centre and 1 point on a share nine times in ten, but another choice of orbitals often changes a share by 10 to 60% of itself, and typically moves a centre by 0.1 eV, or by 0.3 for an early metal's d and 0.7 for a metal's p."}, "notes": ["Our DFT code projects the states on free atoms' orbitals, made orthogonal by Löwdin's method, and our own script averages over energy, so counts and shares are approximate.", "A shell's centre is the mean energy of the middle 80% of its filled states, over all its element's atoms, and its marks are the means around their 10% and 90% points. Its count includes its share of the bonds, so a formally empty shell has one too.", "Energies are from the Fermi level, and states are counted down to −12 eV, or −17 for Ti 3d, In 5s, In 5p and Al 3p. A shell may have gaps between its marks, so its centre is a mean and needn't be a level. Weight in a distant band can pull a mark far out, and the centre too.", "Densities of states are of both spins, and are converged to about 5%, except beside narrow peaks and in dips. Those at the Fermi level are averaged over about 0.1 eV, so beside a steep edge they take in its tail.", "The rest of the states lies in shells that aren't named, such as most elements' outer s, or in no orbital, as between the atoms. Most metals' empty p shells aren't projected on, so their neighbours' counts and shares take in part of that weight.", "These states are calculated without spin–orbit coupling, which would split In 5p and Pt 5d."], "structure": {"cell": {"a": 4.341, "c": 6.388}, "sites": [["Ti", "1a", 0, 0, 0], ["Ti", "1c", 0.5, 0.5, 0.5], ["Pt", "2g", 0, 0.5, 0.271], ["Cu", "2g", 0, 0.5, 0.7305], ["In", "1b", 0.5, 0.5, 0], ["Al", "1d", 0, 0, 0.5]], "relaxed_in": "r²SCAN", "starting_structure": "a calculated one from the Open Quantum Materials Database"}, "values": {"filled_shells": {"Ti 3d": {"electrons_per_atom": 2.9, "centre_eV": -2.24, "lower_mark_eV": -5.5, "upper_mark_eV": -0.2}, "Pt 5d": {"electrons_per_atom": 8.9, "centre_eV": -4.21, "lower_mark_eV": -5.6, "upper_mark_eV": -2.4}, "Cu 3d": {"electrons_per_atom": 9.7, "centre_eV": -3.27, "lower_mark_eV": -4.5, "upper_mark_eV": -2.3}, "In 5s": {"electrons_per_atom": 1.2, "centre_eV": -6.85, "lower_mark_eV": -9.0, "upper_mark_eV": -2.2}, "In 5p": {"electrons_per_atom": 2.7, "centre_eV": -3.57, "lower_mark_eV": -6.7, "upper_mark_eV": -0.7}, "Al 3p": {"electrons_per_atom": 2.7, "centre_eV": -3.8, "lower_mark_eV": -6.7, "upper_mark_eV": -0.6}}, "states_at_the_fermi_level_per_eV_per_atom": 0.42, "mean_states_per_eV_per_atom_in_ranges_from_the_fermi_level": {"−1.5 to 0 eV": 0.56, "−0.3 to 0 eV": 0.56, "0 to 0.3 eV": 0.23, "0 to 1.5 eV": 0.84}, "shares_at_the_fermi_level_percent": {"Ti 3d": 58, "Pt 5d": 12, "Cu 3d": 9, "Al 3p": 8, "In 5p": 4, "the rest": 8}, "states_at_the_fermi_level_per_eV_per_atom_of_its_element": {"Ti 3d": 0.96, "Pt 5d": 0.21, "Cu 3d": 0.15, "In 5s": 0.009, "In 5p": 0.14, "Al 3p": 0.28}}, "ground_state": {"method": "r²SCAN", "program": "our DFT code", "energy_above_hull_meV_per_atom": 6, "magnetic_order": "none"}, "notes_on_the_results": {"notes": ["Within 1.5 eV of the Fermi level the density of states, per eV and atom and averaged over about 0.1 eV, is highest (1.71) at +1.30 eV. Within 1.5 eV of the Fermi level it is lowest (0.20) at +0.20 eV."]}, "run_times": {"this_property": ["Our DFT code, r²SCAN single point with density of states (8 atoms, 384 k-points, 2,475-point k-mesh for the density of states): 27 s on 16 vCPUs (AMD EPYC)."]}}